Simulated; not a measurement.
{"formula": "C38H34N6", "space_group": "P-1", "property": "refractive index and optical absorption", "method": {"name": "r²SCAN+rVV10 by independent particles, moved to HSE06's gap, without excitons, local fields, phonons or spin–orbit coupling", "program": "dft", "known_error": "In our tests on three crystals of molecules or rare-gas atoms the refractive index was 6 to 9% too high, partly because their relaxed cells are denser than the measured ones."}, "notes": ["Local fields, which are strong in a molecule or a molecular ion, would lower the index most along its bonds, and can halve the birefringence.", "The onsets rest on HSE06's gap, which is too narrow in such crystals, and leave out excitons, which lower a real edge and so take back much of that error, or reverse it. In our two tests, that gap lay 0.3 and 0.4 eV above the measured edge of absorption.", "Coordinates of k are in the reciprocal axes of the conventional cell."], "caution": "The crystal's structure or ground state is in some doubt; see the notes after the results.", "values": {"refractive_index_at_long_wavelengths": 2.03, "electronic_permittivity": 4.23, "refractive_index_at_589_nm": 2.87, "refractive_index_at_589_nm_by_polarisation": {"at 24° from a": 1.75, "at 23° from b": 2.09, "at 39° from c": 4.75}, "birefringence_at_long_wavelengths": 0.768, "birefringence_at_589_nm": 3.006, "abbe_number": null, "onset_of_direct_absorption_at_1_per_μm_eV": 2.02, "onset_above_band_gap_eV": 0.02, "onset_of_direct_absorption_at_10_per_μm_eV": 2.06, "direct_absorption_at_589_nm_per_μm": 14, "efficiency_of_an_ideal_solar_cell_0.5_μm_thick_by_direct_absorption_percent": 22.1}, "structure": {"cell": {"a": 9.136, "b": 9.414, "c": 10.246, "alpha": 79.92, "beta": 65.81, "gamma": 62.85}, "sites": [["C", "2i", 0.0033, 0.0665, 0.0149], ["C", "2i", 0.0193, 0.8615, 0.6235], ["C", "2i", 0.0462, 0.0855, 0.2368], ["C", "2i", 0.0674, 0.8769, 0.835], ["C", "2i", 0.0719, 0.1683, 0.9111], ["C", "2i", 0.0973, 0.294, 0.941], ["C", "2i", 0.1567, 0.3674, 0.8124], ["C", "2i", 0.1688, 0.2867, 0.7038], ["C", "2i", 0.2006, 0.7711, 0.5509], ["C", "2i", 0.2272, 0.3151, 0.5543], ["C", "2i", 0.2484, 0.7815, 0.765], ["C", "2i", 0.248, 0.4191, 0.27], ["C", "2i", 0.2724, 0.7239, 0.397], ["C", "2i", 0.3063, 0.2615, 0.317], ["C", "2i", 0.3052, 0.4555, 0.1259], ["C", "2i", 0.3134, 0.7311, 0.6244], ["C", "2i", 0.42, 0.136, 0.2141], ["C", "2i", 0.4228, 0.3318, 0.0255], ["C", "2i", 0.4782, 0.1742, 0.0691], ["H", "2i", 0.072, 0.109, 0.4296], ["H", "2i", 0.075, 0.326, 0.0457], ["H", "2i", 0.1186, 0.088, 0.71], ["H", "2i", 0.1874, 0.014, 0.1836], ["H", "2i", 0.1524, 0.5135, 0.349], ["H", "2i", 0.1888, 0.4678, 0.7968], ["H", "2i", 0.1677, 0.7335, 0.3657], ["H", "2i", 0.2476, 0.4243, 0.524], ["H", "2i", 0.2571, 0.5785, 0.092], ["H", "2i", 0.3297, 0.8031, 0.3281], ["H", "2i", 0.3382, 0.7489, 0.8202], ["H", "2i", 0.3772, 0.6021, 0.3744], ["H", "2i", 0.4179, 0.1027, 0.8101], ["H", "2i", 0.4548, 0.6595, 0.5705], ["H", "2i", 0.4305, 0.9222, 1.0089], ["H", "2i", 0.4563, 0.9638, 0.3615], ["H", "2i", 0.4702, 0.3582, 0.9125], ["N", "2i", 0.1172, 0.1674, 0.7656], ["N", "2i", 0.2569, 0.2194, 0.4607], ["N", "2i", 0.4696, 0.9799, 0.2579]], "relaxed_in": "r²SCAN+rVV10", "starting_structure": "a measured one from the Crystallography Open Database"}, "ground_state": {"method": "r²SCAN+rVV10", "program": "dft", "energy_above_hull_meV_per_atom": 170, "magnetic_order": "none"}, "notes_on_the_results": {"notes": ["Every transition is moved up by 0.55 eV, which makes the least direct gap 2.02 eV, as in HSE06. That is also its band gap, to within 0.02 eV.", "The transition across r²SCAN+rVV10's least direct gap, at the zone-boundary point k = (0.5, 0.5, 0.5), is allowed: its Kane energy 2|p|²/m is 1.64 eV, as a mean over polarisations.", "Some polarisation reaches 1 per μm at 2.02 eV, and at 3.38 eV all of them do, a spread of 1.37 eV. The first polarisation lies at 41° from c and the last at 33° from a, 83° apart.", "Up to 9 eV, the mean ε₂, smoothed by 0.1 eV, has 6 peaks, of which the lowest in energy and the most prominent are 8.0 at 2.2 eV, 1.5 at 2.9 eV, 2.0 at 3.9 eV and 4.2 at 5.8 eV.", "Light of 589 nm lies above the direct gap, so the index there is the real part of a complex one, which we haven't tested and which can change fast with the wavelength. The mean index doesn't rise from 656 nm to 486, where it is 2.50 and 1.35, so it has no Abbe number.", "The mean indices, the absorption, its onsets and the efficiency are from n and k averaged over the three principal polarisations, whose permittivities are the eigenvalues of the complex tensor. The electronic permittivity is the mean of those eigenvalues in the static limit, and so needn't be the mean index squared. At 589 nm the three polarisations have indices of 1.75, 2.10 and 4.75, and coefficients 4πk/λ of 0.05, 0.27 and 43 per μm. The onsets that are given for single polarisations are for linear ones, which needn't be these. Where the polarisations differ much, a real film or powder can be far from their mean, depending on its grains' size and orientation.", "Sunlight (AM1.5G) offers 14.6 mA/cm² above the band gap of 2.00 eV, of which a film 500 nm thick on a mirror, with no reflection at its front, absorbs 14.2. With only the radiative loss of a perfect absorber with that gap, a film's efficiency would be 22.1%.", "Part of the solar current comes from photon energies at which a polarisation has a negative ε₁, and a flat face would reflect over 90% of its light. Leaving those k out would lower the efficiency from 22.1 to 18.8%.", "The remaining notes are on the crystal's structure and ground state.", "In our tests on crystals of molecules, so narrow a gap in r²SCAN+rVV10 was typically 25 to 40% narrower than HSE06's, which may itself be too narrow."]}, "run_times": {"this_property": ["HSE06 single point with band energies (78 atoms, 12 k-points, bands at 9 k-points): 78 s on 32 vCPUs (Intel Xeon).", "r²SCAN+rVV10 single point with independent-particle optics (78 atoms, 3×3×3 k-mesh, 287 bands, k·p interpolation between the k-points): 2.6 min on 16 vCPUs (Intel Xeon).", "r²SCAN+rVV10 single point with independent-particle optics (78 atoms, 3×3×3 k-mesh, 1 k-point for the optics, 92 empty bands): 51 s on 16 vCPUs (Intel Xeon).", "Together these used 97 vCPU-minutes."]}}